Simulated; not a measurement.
{"formula": "Na6Cd7S10", "space_group": "Cm", "property": "relaxed structure and formation energy", "method": {"name": "r²SCAN", "program": "dft", "known_error": "On compounds other than oxides and halides in our tests, it missed measured formation enthalpies by 0.06 eV per atom and volumes by 1.6% on average. Its competing phases and elements may have used any of our builds. Put on one zero, their energies agreed within 0.13 meV per atom in nine of ten, but about one magnetic run in fifty ended in another state."}, "notes": ["A learned potential took the relaxation's first steps, and DFT finished it. No distortion of lower symmetry was looked for, except any that an order of spins or orbitals brings, so the crystal may be unstable against one.", "The hull is built from a list of measured and predicted phases of these elements, in the same method. Most of those were relaxed by a learned potential and then loosely by DFT, which in a few left the potential's cell as it was.", "A label such as Na1 counts that element's sites, in the structure's order.", "The formation energy is relative to bcc Na, hcp Cd and orthorhombic S₈.", "Our list of phases has no other structure of this formula, so none was compared.", "The gap in r²SCAN is typically 20 to 30% too narrow, by our tests."], "structure": {"cell": {"a": 26.486, "b": 4.162, "c": 10.384, "beta": 108.07}, "sites": [["Na", "2a", 0, 0, 0], ["Na", "2a", 0.0134, 0, 0.3656], ["Na", "2a", 0.1102, 0, 0.9394], ["Na", "2a", 0.2951, 0, 0.5572], ["Na", "2a", 0.7026, 0, 0.7659], ["Na", "2a", 0.8827, 0, 0.4307], ["Cd", "2a", 0.1566, 0, 0.4786], ["Cd", "2a", 0.2519, 0, 0.0817], ["Cd", "2a", 0.3951, 0, 0.2142], ["Cd", "2a", 0.4396, 0, 0.7005], ["Cd", "2a", 0.5568, 0, 0.6576], ["Cd", "2a", 0.6526, 0, 0.2285], ["Cd", "2a", 0.8435, 0, 0.8941], ["S", "2a", 0.0944, 0, 0.231], ["S", "2a", 0.1139, 0, 0.6625], ["S", "2a", 0.2842, 0, 0.8669], ["S", "2a", 0.3195, 0, 0.3063], ["S", "2a", 0.4669, 0, 0.4725], ["S", "2a", 0.5307, 0, 0.8727], ["S", "2a", 0.6893, 0, 0.0324], ["S", "2a", 0.7136, 0, 0.4851], ["S", "2a", 0.8815, 0, 0.6944], ["S", "2a", 0.9214, 0, 0.1142]], "relaxed_in": "r²SCAN", "before_relaxation": {"source": "a calculated one from the Alexandria database", "space_group": "Cm", "cell": {"a": 26.704, "b": 4.195, "c": 10.481, "beta": 107.97}, "sites": [["Na", "2a", 0, 0, 0], ["Na", "2a", 0.0134, 0, 0.368], ["Na", "2a", 0.1105, 0, 0.9403], ["Na", "2a", 0.2951, 0, 0.5561], ["Na", "2a", 0.7027, 0, 0.7673], ["Na", "2a", 0.8832, 0, 0.432], ["Cd", "2a", 0.1564, 0, 0.4798], ["Cd", "2a", 0.2524, 0, 0.0842], ["Cd", "2a", 0.3956, 0, 0.2143], ["Cd", "2a", 0.4397, 0, 0.7019], ["Cd", "2a", 0.5569, 0, 0.6586], ["Cd", "2a", 0.6519, 0, 0.2297], ["Cd", "2a", 0.8436, 0, 0.8952], ["S", "2a", 0.094, 0, 0.2329], ["S", "2a", 0.1142, 0, 0.6646], ["S", "2a", 0.2843, 0, 0.8688], ["S", "2a", 0.3205, 0, 0.3076], ["S", "2a", 0.4672, 0, 0.474], ["S", "2a", 0.5307, 0, 0.8738], ["S", "2a", 0.6897, 0, 0.0353], ["S", "2a", 0.7134, 0, 0.4857], ["S", "2a", 0.8814, 0, 0.6952], ["S", "2a", 0.9219, 0, 0.1143]]}}, "values": {"formation_energy_eV_per_atom": -1.004, "energy_above_hull_meV_per_atom": 14, "cohesive_energy_eV_per_atom": 2.89, "band_gap_eV": 1.62, "gap_is_direct": true, "least_direct_gap_eV": 1.62, "density_g_per_cm3": 3.8, "volume_Å3_per_atom": 23.66, "magnetic_order": "none", "dimensions_of_bonding": 3, "is_polar": true, "nearest_neighbours_Å": {"Cd–S": 2.46, "Na–S": 2.7}, "neighbours": {"Na1": "4 S (1 at 2.70, 2 at 2.72 and 1 at 2.88 Å) [NaS₄, with angles of 95, 100, 103 and 127°]", "Na2": "5 S (4 at 2.82 to 2.97 and 1 at 3.39 Å) [distorted NaS₅ trigonal bipyramid]", "Na3": "6 S at 2.89 to 3.18 Å and 1 Na at 3.17 Å [NaS₆ octahedron, uneven bonds, angles 86 to 95°]", "Na4": "6 S at 2.87 to 3.32 Å [NaS₆ octahedron, uneven bonds, angles 80 to 97°]", "Na5": "6 S at 2.90 to 3.07 Å [NaS₆ octahedron, angles 85 to 94°]", "Na6": "5 S (2 at 2.73, 1 at 2.75 and 2 at 2.98 Å) and 2 Cd at 3.15 Å", "Cd1, Cd2, Cd5 and Cd7": "4 S at 2.46 to 2.63 Å [CdS₄ tetrahedron, angles 101 to 118°]", "Cd3": "4 S (1 at 2.47, 2 at 2.52 and 1 at 2.77 Å) and 2 Na at 3.15 Å [CdS₄, with angles of 91, 102, 111 and 121°]", "Cd4 and Cd6": "4 S at 2.51 to 2.68 Å [CdS₄ tetrahedron, angles 100 to 123°]", "S1, S7 and S8": "3 Cd at 2.51 to 2.65 Å and 3 Na at 2.88 to 3.18 Å", "S2": "3 Cd (1 at 2.50 and 2 at 2.56 Å) and 4 Na (1 at 2.91, 2 at 3.07 and 1 at 3.39 Å)", "S3": "3 Cd (2 at 2.57 and 1 at 2.63 Å) and 3 Na (2 at 2.95 and 1 at 3.32 Å)", "S4": "2 Cd at 2.46 and 2.47 Å (94° apart) and 3 Na (2 at 2.73 and 1 at 2.87 Å)", "S5": "3 Cd (1 at 2.56, 1 at 2.68 and 1 at 2.77 Å) and 4 Na (2 at 2.82 and 2 at 2.98 Å)", "S6": "2 Cd at 2.52 and 2.54 Å and 4 Na (2 at 2.72 and 2 at 2.89 Å)", "S9": "3 Cd (1 at 2.57 and 2 at 2.58 Å) and 3 Na (1 at 2.75 and 2 at 3.09 Å)", "S10": "3 Cd (2 at 2.52 and 1 at 2.56 Å) and 2 Na at 2.70 and 2.97 Å"}, "shortest_distances_of_other_pairs_Å": {"Cd–Cd": 3.27}, "lowest_mixture_of_other_formulas": [{"formula": "Na4Cd3S5", "space_group": "Pnma", "share_of_atoms": 0.783, "formation_energy_eV_per_atom": -1.076, "structure_is_by_analogy": true}, {"formula": "CdS", "space_group": "P6_3mc", "share_of_atoms": 0.217, "formation_energy_eV_per_atom": -0.81, "structure_is_from": "the Materials Project"}], "energy_above_that_mixture_meV_per_atom": 14}, "measured": ["Measured on Na6Cd7S10 (monoclinic): band gap 2.62 eV (298 K)."], "notes_on_the_results": {"notes": ["Through its 4 to 6 S, each Na shares a face with 0 to 1 Na, edges with 1 to 6 Na and 0 to 6 Cd, and corners with 0 to 8 Na (Na–S–Na 95 to 149°) and 5 to 10 Cd. Through its 4 S, each Cd shares edges with 2 to 5 Na and 0 to 2 Cd, and corners with 3 to 8 Na and 4 to 8 Cd (Cd–S–Cd 94 to 158°).", "The relaxed crystal is itself among the listed phases, one from Alexandria.", "No moments survive from a start with parallel spins.", "The band gap is direct, at Γ. The valence bands are as high at the zone-boundary point k = (1, 0, 0), to within 0.01 eV. Here k is in the reciprocal axes of the conventional cell."]}, "run_times": {"relaxation_and_ground_state": ["The learned potential PET-MAD, first guess at the structure, which DFT may not use (23 atoms): 14 s on 4 vCPUs (AMD EPYC).", "r²SCAN single point, 2 runs (23 atoms): 8 s (24 k-points, spin-polarised) and 30 s (80 k-points) on 16 vCPUs.", "r²SCAN relaxation (23 atoms, 24 k-points, 5 steps): 28 s on 16 vCPUs (Intel Xeon).", "r²SCAN single point with band energies, 2 runs (23 atoms, 24 k-points): 21 s (bands at 16 k-points) and 30 s (bands at 46 k-points) on 16 vCPUs (Intel Xeon).", "Together these used 32 vCPU-minutes."]}}